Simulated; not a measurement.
{"formula": "La3Au3Bi4", "space_group": "I-43d", "property": "self-trapping of a carrier as a small polaron", "of": {"carrier": "hole"}, "method": {"name": "r²SCAN+rVV10 supercell at one k-point, searched from several distortions in PBEsol, with the carrier's self-interaction avoided by taking its energy from an orbital of the distorted, neutral cell and its forces from a run with a twentieth of it", "program": "VASP 6.6.1, with our DFT code for the permittivities", "known_error": "In 34 cases in oxides and halides, of which only three were free holes, it agreed with measurement on whether a carrier traps itself."}, "notes": ["A starting distortion around a single atom was calculated for Bi, La and Au.", "The values leave out spin–orbit coupling.", "The remaining notes are on the crystal's structure and ground state.", "The ground state's band edges weren't searched for again with spin–orbit coupling, so its gap with that may be too wide. The ground state's two gaps alone don't show whether spin–orbit coupling has inverted the bands.", "Without spin–orbit coupling, the gap in r²SCAN+rVV10 of a compound of Pb, Bi or Po can be far wider than the real one, as it is in PbTe and Bi₂Te₃.", "With spin–orbit coupling a gap in r²SCAN+rVV10 is usually too narrow, unless the bands are inverted, so it needn't be nearer the real one than the gap without."], "structure": {"cell": {"a": 10.334}, "sites": [["La", "12a", 0.375, 0, 0.25], ["Au", "12b", 0.875, 0, 0.25], ["Bi", "16c", 0.0874, 0.0874, 0.0874]], "relaxed_in": "r²SCAN+rVV10", "starting_structure": "a calculated one from the Materials Project"}, "values": {"trapping_energy_eV": 0.0}, "ground_state": {"method": "r²SCAN+rVV10", "program": "our DFT code", "energy_above_hull_meV_per_atom": 0, "magnetic_order": "none"}, "notes_on_the_results": {"notes": ["The supercell has 60 atoms, and its images lie 10.3 Å apart. In that cell, at one mean-value k-point, away from Γ, VASP relaxed three starting distortions with PBEsol, in which none bound the hole, and then the likeliest of them with r²SCAN+rVV10. In r²SCAN+rVV10, at that k-point, the undistorted cell's highest filled orbital is 51% on Bi, 25% on Au and 24% on La, counting only what lies within spheres about the atoms.", "No self-trapped hole was found. From the likeliest starting structure it spread too far to count as localised in both functionals, even when the forces that it exerts on the atoms were artificially increased. So the trapping energy is given as 0. A large polaron, wider than the cell, isn't ruled out."]}, "run_times": {"this_property": ["Our DFT code, r²SCAN single point, 2 runs (20 atoms): 20 s (3×3×3 k-mesh) and 44 s (5×5×5 k-mesh) on 4 vCPUs (AMD EPYC).", "Our DFT code, r²SCAN single point with band energies, 2 runs (20 atoms, 4×4×4 k-mesh): 18 s (bands at 20 k-points) and 32 s (bands at 28 k-points) on 16 vCPUs (AMD EPYC).", "Our DFT code, r²SCAN single point with band energies (20 atoms, 4×4×4 k-mesh, bands at 12 k-points): 56 s on 4 vCPUs (AMD EPYC).", "Our DFT code, r²SCAN DFPT Γ-point phonons, permittivity and Born charges with their ground state (20 atoms, 5×5×5 k-mesh, further k-points of its own for the field's response): 5.3 min on 16 vCPUs (AMD EPYC)."]}}